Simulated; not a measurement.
{"material": "amorphous SiO₂/largely crystalline HfO₂ with an oxide layer of 50% Ce and 50% Mg", "family": "dipole layers between amorphous silica and largely crystalline hafnia", "design": {"dopant": "Ce", "codopant": "Mg", "share": 50}, "added_cations_1e14_per_cm2": {"Ce": 3.63, "Mg": 3.63}, "method": "Learned potentials made this structure. NEP89 quenched the two films, and PET-MAD relaxed them, and then, with every mass set to 25 u, melted the middle of the stack at 5000 K, held it at 3200 K for 4.5 ps, cooled it to 1400 K in 9 ps and then to 100 K, and relaxed it. r²SCAN at 500 eV (PAW, Γ point, dipole correction) then relaxed it for up to 12 steps, towards 0.12 eV/Å. Atoms tagged 0 stayed where the potentials put them, and those tagged 2 moved as one body. The undoped stacks' and crystalline oxides' values were calculated beforehand in the DFT code, with the same PAW files. A threshold shift is the vacuum step of a blank, which is the same stack with a layer of HfO₂, less this stack's.", "check_against_measurements": "This method missed its check: for six elements, differences between mean shifts were 0.32 V off, where 0.25 was allowed and predicting no change gives 0.44. That supports a large change's direction, and not its size. The other quantities are unchecked. No measured shift was compared for Ce.", "limits": "There is no silicon channel, gate metal or fixed charge, and the layer was put at the interface by hand. The potentials have no explicit long-range electrostatics. PET-MAD's energies favour large dipoles more than r²SCAN's do, so it probably exaggerates differences between layers. The slab's free faces can set its gap. The melt's height is fixed by an assumed volume for each oxide, which the added thickness mostly repeats.", "note": "This is one small glass. Its step scatters from glass to glass by 0.6 to 1.2 V, depending on the layer, so only the mean of many is a prediction. A state's shares are as the DFT code divides it among the atoms, and another division would give other shares.", "zero_of_the_shifts": "The blank only adds HfO₂ to HfO₂, which should shift nothing, yet its vacuum step lies 0.26 ± 0.05 V from that of the stack with no layer, for an unknown cause. So the zero of these shifts is unsure by about that much, and those from the blank were mostly more negative than the measured ones.", "threshold_shift_of_all_cells_V": {"mean": -0.422, "standard_error": 0.064, "cells": 125, "mean_from_the_stack_with_no_layer": -0.147}, "r2SCAN": {"vacuum_step_hafnia_less_silica_eV": -0.163, "slab_gap_eV": 1.788, "highest_filled_state_shares": {"O": 0.95, "Si": 0.0, "Hf": 0.04, "Ce": 0.0, "Mg": 0.0}, "lowest_empty_state_shares": {"O": 0.03, "Si": 0.0, "Hf": 0.0, "Ce": 0.96, "Mg": 0.0}, "threshold_shift_V": -1.22, "largest_force_left_eV_per_angstrom": 0.079, "dopants": {"Ce": {"effective_coordination_number": 5.14, "oxygen_bond_angstrom": 2.248, "share_of_its_oxygens_on_Si": 0.05, "share_of_its_oxygens_on_Hf": 0.79}, "Mg": {"effective_coordination_number": 4.03, "oxygen_bond_angstrom": 1.996, "share_of_its_oxygens_on_Si": 0.27, "share_of_its_oxygens_on_Hf": 0.6}}, "Si_O_Si_bridges": 46, "oxygens_on_one_Si": 4, "O_O_bonds": 0}, "structure_from_the_learned_potentials": {"cell_angstrom": [10.5, 10.5, 29.0], "elements": "O O O O O O O O Si O Si O O O Si O Si O O Si O Si O O Si Si Si O O O Si O O O Si O Si O O O Si O O O O O O O O Si Si Si Si O Si O O O O Si O O Si O Si O Si O O O Si Si Hf O O Hf Hf O O O O Hf O O O O O Hf O Hf O O O O Hf O O Hf O Hf O Hf O O O O O O Hf O O O O Hf Hf Hf O Hf O O Hf O O O Hf O Hf O O O Hf Hf O O Hf O Hf O O O Hf O Hf O Ce O Mg O O Ce Ce O O O O O Mg Mg O Mg O Ce O O", "tags": "00101010110110110010100000011110010101010110100010100010111100111010101121212222121221211112112121121212221122221211212211212212212211211112121111111111111111111111", "positions_angstrom": [[5.346, 7.885, 5.716], [6.791, 5.822, 6.117], [7.976, 9.723, 10.403], [0.037, 2.566, 6.932], [6.3, 6.335, 12.282], [3.437, 4.273, 8.351], [8.539, 4.991, 12.37], [1.665, 0.792, 5.964], [3.454, 8.844, 11.345], [7.138, 8.811, 12.797], [1.586, 2.216, 6.726], [7.213, 4.985, 10.075], [0.122, 9.058, 10.394], [2.336, 8.826, 7.463], [7.924, 0.727, 9.749], [1.858, 3.604, 10.207], [7.77, 0.373, 6.565], [4.191, 5.452, 6.093], [6.969, 1.694, 10.698], [1.474, 7.513, 7.939], [4.951, 1.522, 12.481], [8.383, 5.905, 6.386], [7.542, 0.557, 8.161], [5.347, 9.317, 7.913], [9.937, 8.491, 6.176], [5.214, 8.133, 9.027], [2.143, 9.734, 6.102], [0.558, 4.207, 12.365], [4.67, 8.433, 12.314], [3.829, 8.43, 9.825], [9.476, 9.978, 11.036], [5.153, 6.782, 8.112], [8.458, 3.424, 8.252], [3.152, 4.799, 12.345], [2.932, 2.97, 9.166], [3.166, 10.429, 11.375], [5.375, 6.476, 6.515], [8.316, 10.296, 14.843], [8.534, 5.994, 8.012], [2.119, 8.105, 11.836], [9.028, 3.075, 6.754], [7.177, 1.88, 13.562], [9.802, 4.79, 10.081], [8.937, 9.77, 6.266], [10.439, 6.715, 11.68], [9.098, 7.178, 5.64], [3.725, 9.862, 5.661], [1.899, 6.135, 7.159], [9.491, 0.992, 10.305], [8.52, 4.809, 9.122], [6.152, 7.934, 11.898], [2.922, 4.879, 6.92], [5.168, 9.394, 6.284], [10.449, 7.977, 7.631], [8.468, 9.105, 13.754], [0.84, 8.941, 5.397], [6.259, 7.93, 10.256], [2.383, 2.251, 12.341], [9.529, 9.703, 12.625], [2.042, 3.816, 11.813], [6.382, 10.398, 5.851], [2.355, 1.893, 8.113], [0.896, 7.722, 10.859], [3.96, 2.168, 10.154], [6.456, 2.144, 12.183], [8.192, 1.866, 6.057], [3.587, 1.443, 11.574], [2.261, 3.598, 6.129], [1.496, 7.092, 9.498], [8.988, 4.465, 5.902], [9.99, 5.165, 11.649], [7.074, 5.057, 11.676], [3.946, 2.453, 23.177], [10.111, 2.283, 14.663], [2.657, 4.206, 23.547], [2.622, 9.598, 16.16], [1.281, 4.204, 22.078], [0.159, 9.455, 21.781], [7.938, 5.948, 21.587], [7.933, 9.45, 21.586], [6.623, 9.518, 18.188], [3.943, 9.453, 23.178], [3.8, 3.115, 14.771], [5.412, 5.954, 21.78], [5.097, 7.703, 23.599], [6.667, 5.824, 17.957], [2.685, 9.453, 21.595], [8.196, 2.434, 19.403], [6.393, 7.819, 16.284], [2.8, 5.95, 19.508], [4.012, 0.678, 19.588], [7.903, 7.702, 23.539], [6.78, 0.775, 19.909], [6.676, 2.601, 18.102], [1.28, 7.706, 22.079], [1.527, 9.482, 18.022], [2.652, 0.703, 23.549], [2.906, 9.453, 19.515], [1.542, 7.669, 19.93], [3.949, 5.953, 23.175], [9.104, 1.874, 17.345], [6.532, 4.204, 22.072], [1.497, 0.709, 19.904], [10.343, 7.706, 23.603], [5.099, 4.203, 23.6], [2.655, 7.706, 23.551], [3.36, 0.366, 14.858], [4.035, 4.224, 19.855], [9.191, 9.453, 23.17], [2.688, 5.957, 21.594], [0.161, 2.455, 21.781], [5.407, 9.455, 21.782], [6.806, 4.254, 19.984], [9.193, 2.454, 23.171], [5.523, 0.875, 18.168], [0.2, 0.706, 18.067], [5.095, 0.704, 23.602], [5.408, 4.182, 18.457], [7.902, 0.706, 23.535], [10.342, 0.704, 23.599], [8.344, 2.011, 15.381], [9.299, 9.482, 17.695], [7.904, 4.206, 23.548], [4.178, 2.566, 17.884], [6.524, 0.705, 22.07], [7.935, 2.462, 21.587], [8.189, 9.464, 19.493], [0.164, 5.956, 21.786], [10.346, 4.202, 23.601], [9.328, 0.71, 19.657], [1.278, 0.704, 22.077], [9.193, 5.952, 23.173], [7.693, 3.999, 15.501], [9.283, 4.143, 19.232], [6.527, 7.705, 22.069], [4.04, 7.734, 19.579], [5.55, 7.684, 18.195], [6.767, 7.624, 19.862], [4.969, 5.66, 14.986], [2.687, 2.451, 21.596], [8.188, 5.888, 19.376], [5.409, 2.455, 21.782], [2.762, 2.46, 19.453], [4.106, 9.469, 17.58], [0.157, 7.633, 17.85], [9.19, 6.147, 17.448], [7.34, 9.591, 16.345], [1.057, 0.416, 16.126], [1.532, 5.877, 17.91], [3.0, 5.65, 15.828], [7.402, 6.051, 15.615], [9.272, 7.662, 19.612], [6.142, 3.797, 12.165], [1.447, 4.273, 15.823], [6.214, 0.839, 16.191], [1.332, 2.422, 17.953], [4.63, 4.422, 13.498], [0.426, 4.201, 18.078], [4.183, 5.864, 17.82], [4.977, 1.448, 14.768], [1.547, 4.208, 19.933], [1.738, 2.256, 15.042], [8.686, 7.71, 14.555], [2.102, 7.724, 15.824]]}, "structure_after_r2SCAN": {"cell_angstrom": [10.5, 10.5, 29.0], "elements": "O O O O O O O O Si O Si O O O Si O Si O O Si O Si O O Si Si Si O O O Si O O O Si O Si O O O Si O O O O O O O O Si Si Si Si O Si O O O O Si O O Si O Si O Si O O O Si Si Hf O O Hf Hf O O O O Hf O O O O O Hf O Hf O O O O Hf O O Hf O Hf O Hf O O O O O O Hf O O O O Hf Hf Hf O Hf O O Hf O O O Hf O Hf O O O Hf Hf O O Hf O Hf O O O Hf O Hf O Ce O Mg O O Ce Ce O O O O O Mg Mg O Mg O Ce O O", "tags": "00101010110110110010100000011110010101010110100010100010111100111010101121212222121221211112112121121212221122221211212211212212212211211112121111111111111111111111", "positions_angstrom": [[5.346, 7.885, 5.716], [6.791, 5.822, 6.117], [8.129, 9.648, 10.29], [0.037, 2.566, 6.932], [6.305, 6.313, 12.22], [3.437, 4.273, 8.351], [8.557, 5.032, 12.345], [1.665, 0.792, 5.964], [3.499, 8.839, 11.359], [7.27, 8.748, 12.696], [1.586, 2.216, 6.726], [7.206, 4.974, 10.047], [0.316, 9.144, 10.304], [2.336, 8.826, 7.463], [7.97, 0.675, 9.717], [1.829, 3.597, 10.172], [7.77, 0.373, 6.565], [4.191, 5.452, 6.093], [6.913, 1.598, 10.562], [1.474, 7.513, 7.939], [4.952, 1.553, 12.432], [8.383, 5.905, 6.386], [7.542, 0.557, 8.161], [5.347, 9.317, 7.913], [9.937, 8.491, 6.176], [5.214, 8.133, 9.027], [2.143, 9.734, 6.102], [0.6, 4.314, 12.334], [4.749, 8.464, 12.3], [3.844, 8.433, 9.832], [9.605, 9.988, 10.94], [5.153, 6.782, 8.112], [8.458, 3.424, 8.252], [3.213, 4.75, 12.268], [2.932, 2.97, 9.166], [3.17, 10.415, 11.381], [5.375, 6.476, 6.515], [8.437, 10.192, 14.692], [8.534, 5.994, 8.012], [2.181, 8.055, 11.837], [9.028, 3.075, 6.754], [7.327, 1.696, 13.305], [9.806, 4.809, 10.07], [8.937, 9.77, 6.266], [10.408, 6.802, 11.602], [9.098, 7.178, 5.64], [3.725, 9.862, 5.661], [1.899, 6.135, 7.159], [9.512, 1.025, 10.277], [8.52, 4.809, 9.122], [6.21, 7.919, 11.857], [2.922, 4.879, 6.92], [5.168, 9.394, 6.284], [10.449, 7.977, 7.631], [8.637, 9.005, 13.618], [0.84, 8.941, 5.397], [6.292, 7.954, 10.219], [2.344, 2.244, 12.285], [9.683, 9.645, 12.508], [2.042, 3.823, 11.768], [6.382, 10.398, 5.851], [2.355, 1.893, 8.113], [0.958, 7.753, 10.83], [3.951, 2.161, 10.143], [6.485, 2.071, 12.054], [8.192, 1.866, 6.057], [3.568, 1.438, 11.558], [2.261, 3.598, 6.129], [1.53, 7.069, 9.485], [8.988, 4.465, 5.902], [10.004, 5.237, 11.622], [7.095, 5.039, 11.645], [3.943, 2.26, 22.803], [10.103, 2.187, 14.369], [2.654, 4.013, 23.173], [2.61, 9.423, 15.829], [1.277, 4.012, 21.703], [0.155, 9.262, 21.406], [7.935, 5.755, 21.212], [7.93, 9.257, 21.212], [6.618, 9.323, 17.859], [3.94, 9.26, 22.803], [3.777, 3.061, 14.654], [5.408, 5.761, 21.405], [5.094, 7.51, 23.224], [6.645, 5.641, 17.579], [2.681, 9.26, 21.22], [8.202, 2.253, 19.047], [6.405, 7.664, 15.928], [2.79, 5.77, 19.139], [4.005, 0.478, 19.252], [7.899, 7.508, 23.164], [6.786, 0.592, 19.547], [6.679, 2.405, 17.739], [1.277, 7.513, 21.705], [1.539, 9.268, 17.666], [2.649, 0.51, 23.174], [2.912, 9.242, 19.16], [1.539, 7.484, 19.556], [3.945, 5.76, 22.801], [9.141, 1.723, 17.074], [6.528, 4.011, 21.698], [1.49, 0.524, 19.523], [10.34, 7.512, 23.228], [5.096, 4.01, 23.225], [2.651, 7.513, 23.176], [3.32, 0.264, 14.589], [4.034, 4.026, 19.462], [9.188, 9.26, 22.796], [2.685, 5.764, 21.219], [0.158, 2.262, 21.407], [5.404, 9.262, 21.408], [6.794, 4.071, 19.598], [9.19, 2.261, 22.796], [5.519, 0.674, 17.866], [0.203, 0.487, 17.772], [5.091, 0.511, 23.227], [5.404, 3.983, 18.071], [7.898, 0.513, 23.16], [10.338, 0.511, 23.224], [8.372, 1.869, 15.136], [9.32, 9.316, 17.387], [7.901, 4.013, 23.173], [4.178, 2.345, 17.526], [6.521, 0.512, 21.695], [7.932, 2.269, 21.212], [8.191, 9.268, 19.145], [0.16, 5.763, 21.412], [10.342, 4.009, 23.226], [9.325, 0.518, 19.344], [1.275, 0.511, 21.703], [9.19, 5.759, 22.798], [7.652, 3.805, 15.205], [9.285, 3.972, 18.875], [6.524, 7.512, 21.694], [4.05, 7.54, 19.228], [5.54, 7.492, 17.838], [6.764, 7.422, 19.49], [5.055, 5.512, 14.775], [2.683, 2.258, 21.221], [8.168, 5.692, 19.016], [5.405, 2.262, 21.407], [2.772, 2.271, 19.081], [4.109, 9.274, 17.233], [0.128, 7.449, 17.474], [9.133, 5.96, 17.064], [7.268, 9.439, 16.015], [0.988, 0.18, 15.794], [1.515, 5.733, 17.548], [3.006, 5.489, 15.487], [7.462, 5.904, 15.331], [9.273, 7.451, 19.232], [6.219, 3.733, 12.094], [1.372, 4.156, 15.543], [6.187, 0.645, 15.882], [1.364, 2.211, 17.535], [4.69, 4.239, 13.372], [0.442, 4.014, 17.716], [4.156, 5.689, 17.463], [4.885, 1.374, 14.644], [1.546, 4.008, 19.536], [1.672, 2.11, 14.921], [8.899, 7.603, 14.366], [2.177, 7.558, 15.408]]}, "run_times": ["melt and quench of 2 cells with the learned potential PET-MAD, 64 runs (164 atoms): 2,116 to 5,305 s each on 4 vCPUs (AMD EPYC, Intel Xeon).", "r²SCAN relaxation, 128 runs (164 atoms): 418 to 20,547 s each on 16 vCPUs (AMD EPYC, Intel Xeon).", "HSE06 single point, 4 runs (164 atoms): 503 to 865 s each on 16 vCPUs (AMD EPYC, Intel Xeon)."]}